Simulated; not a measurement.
{"formula": "GeTe", "space_group": "Fm-3m", "property": "the electronic and static permittivities, Born charges and optical vibrations at Γ", "method": {"name": "the dielectric response, starting from the crystal as relaxed in HSE06+D3", "program": "our DFT code", "as_run": ["Our DFT code calculated the response to a field and the vibrations at Γ by perturbation theory in HSE06+D3, for the relaxed crystal."], "in_general": "Perturbation theory gives the electronic permittivity and, except in most magnets, the Born charges. Where it can't take the ground state's functional, another stands in. Harmonic vibrations give the ions' part. Against measurements, r²SCAN's electronic permittivity was typically 5% off (HSE06's 2%), at worst 31% high or 66% low, and the top frequency 3%. Across 120 crystals, r²SCAN's static permittivity was typically 4% off below 20, and 21% above. Our DFT code gives the electrons' response and force constants. A repeat uses VASP. Our own scripts take slopes where runs give only forces or Berry phases, impose symmetry and sum rules, find the modes, and apply Gonze and Lee's formulas.", "caveats": ["At room temperature the crystal is rhombohedral, so a measurement may be of that form and not of this one."]}, "notes": ["Our DFT code calculated the response to a field and the vibrations at Γ by perturbation theory in HSE06+D3, for the relaxed crystal."], "caution": "Some of these results are doubtful; see the notes after them.", "structure": {"cell": {"a": 5.859}, "sites": [["Ge", "4a", 0, 0, 0], ["Te", "4b", 0.5, 0.5, 0.5]], "relaxed_in": "HSE06+D3", "starting_structure": "a calculated one from the Materials Project"}, "values": {"electronic_permittivity": null, "static_permittivity": null, "refractive_index": null, "birefringence": null, "lowest_optical_vibration_at_Γ_in_cm⁻¹": null, "highest_vibration_at_Γ_without_the_longitudinal_shift_in_cm⁻¹": null, "highest_vibration_at_Γ_with_the_longitudinal_shift_in_cm⁻¹": null}, "notes_on_the_results": {"notes": ["This tool's values are printed only as calculated, and are too unsure to count as results. In HSE06 the least direct gap is under our limit of 0.3 eV, below which the response to a field may not be converged.", "Electronic permittivity ε∞, with the ions held: 84.88. Well below the gap and above the vibrations, the mean gives a refractive index of 9.213.", "Born charges in e, as means over directions: Ge +10.72, Te −10.72.", "The static permittivity is too unsure to count as a result. A vibration at Γ is imaginary, at 115i cm⁻¹, so in HSE06+D3 the crystal would distort, unless zero-point motion or heat holds it. The ions' response holds only at a minimum. Moving the atoms along the vibration at 115i cm⁻¹ would lower the space group to I4mm, R3m or Imm2, or further, depending on how its components are combined. From the electrons and the real vibrations alone, the static permittivity would be 84.9.", "Optical vibrations at Γ, without the longitudinal shift, in cm⁻¹: 115i* (×3). Those marked * are infrared-active. With the field that a long polar wave brings, the highest frequency in any direction is 124 cm⁻¹."], "on_the_method": {"caveats": ["This tool's values are printed only as calculated, and are too unsure to count as results.", "The static permittivity is too unsure to count as a result. A vibration at Γ is imaginary, at 115i cm⁻¹, so in HSE06+D3 the crystal would distort, unless zero-point motion or heat holds it."]}}, "run_times": {"this_calculation": ["Our DFT code, HSE06+D3 DFPT Γ-point phonons with their ground state (2 atoms, 9×9×9 k-mesh): 86 s on 16 vCPUs (AMD EPYC).", "Our DFT code, HSE06 single point (2 atoms, 6×6×6 k-mesh): 17 s on 16 vCPUs (Intel Xeon).", "Our DFT code, HSE06 DFPT permittivity and Born charges with their ground state (2 atoms, 6×6×6 k-mesh, 18×18×18 non-uniform k-mesh for the field's response in a reduced basis, 3×3×3 k-mesh for the exact exchange in that response): 94 s on 16 vCPUs (AMD EPYC).", "Together these used 53 vCPU-minutes."]}}